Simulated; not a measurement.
{"formula": "Ca3Al2(SO4)(OH)2F8·2H2O", "space_group": "C2/c", "property": "Bader charges", "method": {"name": "r²SCAN, with Bader's analysis of the density", "program": "our DFT code", "known_error": "In our tests on over 100 crystals, our DFT code's and VASP's mean charges of an element differed by 0.01 e in the median, and by about 0.3 e at most, in perchlorates, where our DFT code's match a calculation with all the electrons."}, "notes": ["Sites are numbered by element in the order of the structure's list, and are given only where an element's atoms differ by 0.05 e or more.", "A Bader charge is not an oxidation state: in a salt it's usually smaller, and in an alloy it also counts how the atoms share the space.", "Our own script averages the atoms' charges, and gives any maximum of the density on a bond between two like atoms of a non-metal or metalloid to those atoms.", "The remaining notes are on the crystal's structure and ground state.", "The gap in r²SCAN is typically 20 to 30% too narrow, by our tests."], "values": {"mean_charges_e": {"Ca": 1.7, "Al": 2.63, "H": 0.64, "S": 4.07, "O": -1.41, "F": -0.87}, "charges_of_unlike_sites_e": {"O1": -1.42, "O2": -1.26, "O3": -1.44, "O4": -1.51}, "mean_basin_volumes_Å3": {"Ca": 11.6, "Al": 3.0, "H": 1.8, "S": 3.5, "O": 15.8, "F": 14.1}}, "structure": {"cell": {"a": 13.948, "b": 8.591, "c": 9.937, "beta": 93.98}, "sites": [["Ca", "4e", 0, 0.0288, 0.25], ["Ca", "8f", 0.2468, 0.218, 0.1928], ["Al", "8f", 0.2016, 0.1007, 0.5128], ["H", "8f", 0.0525, 0.3658, 0.1271], ["H", "8f", 0.0631, 0.2374, 0.0195], ["H", "8f", 0.13, 0.362, 0.5713], ["S", "4e", 0, 0.6574, 0.25], ["O", "8f", 0.0345, 0.4402, 0.6418], ["O", "8f", 0.0725, 0.2572, 0.1157], ["O", "8f", 0.0782, 0.2389, 0.8089], ["O", "8f", 0.1918, 0.3107, 0.5637], ["F", "8f", 0.0905, 0.0466, 0.576], ["F", "8f", 0.1402, 0.1198, 0.3468], ["F", "8f", 0.2343, 0.0989, 0.9758], ["F", "8f", 0.2359, 0.4413, 0.3206]], "relaxed_in": "r²SCAN", "starting_structure": "a measured one from the Crystallography Open Database"}, "ground_state": {"method": "r²SCAN", "program": "our DFT code", "energy_above_hull_meV_per_atom": 0, "magnetic_order": "none"}, "run_times": {"this_property": ["Our DFT code, r²SCAN single point with Bader charges (56 atoms, 72 k-points): 26 s on 16 vCPUs (AMD EPYC)."]}}